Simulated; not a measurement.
{"formula": "BaCeO2I", "space_group": "Cmcm", "property": "refractive index and optical absorption", "method": {"name": "r²SCAN+U by independent particles, moved to HSE06's gap, without excitons, local fields, phonons or spin–orbit coupling", "program": "dft", "known_error": "We have no test on magnets, and in our tests on 54 other crystals with direct gaps over 1.2 eV, it missed the refractive index measured below the gap by 3% on average."}, "notes": ["In a magnet one shift for all transitions is crude, and those within an ion's own shell, which colour many such crystals, are missing. If p, d or f levels of I form a band edge, spin–orbit coupling mixes them, which can brighten a weak or forbidden transition, though not one that parity forbids, and can shrink the spread between polarisations. r²SCAN+U misplaces the f levels of Ce, so the transitions from or to them are unreliable.", "Spin–orbit coupling, which is left out, splits a partly filled f shell, and may change the gap and this spectrum markedly.", "The onsets share the error of HSE06's gap. We have no test on such magnets, and in our tests on 44 magnetic insulators of 3d metals HSE06 missed the measured gap by 0.7 eV on average.", "The remaining notes are on the crystal's structure and ground state.", "In our tests on UO₂, CeO₂ and CeF₃, the gap in r²SCAN+U was about 1 to 3 eV too narrow (against the measured gaps in Chen and Kaltsoyannis, J. Phys. Chem. C 126, 11426, 2022; Lukens et al., Chemical Science, 2023; and Itoh et al., Journal of Luminescence, 2009).", "r²SCAN+U can choose the wrong magnetic order, or give one to a crystal that really has none."], "caution": "The crystal's structure or ground state is in some doubt; see the notes after the results.", "values": {"refractive_index_at_long_wavelengths": 1.94, "electronic_permittivity": 3.78, "refractive_index_at_589_nm": 1.99, "refractive_index_at_589_nm_by_polarisation": {"along a": 2.01, "along b": 1.94, "along c": 2.03}, "birefringence_at_long_wavelengths": 0.083, "birefringence_at_589_nm": 0.091, "abbe_number": null, "onset_of_direct_absorption_at_1_per_μm_eV": 2.97, "onset_above_band_gap_eV": 0.41, "onset_of_direct_absorption_at_10_per_μm_eV": 5.96, "direct_absorption_at_589_nm_per_μm": 0, "efficiency_of_an_ideal_solar_cell_0.5_μm_thick_by_direct_absorption_percent": 4.7}, "structure": {"cell": {"a": 6.178, "b": 14.094, "c": 6.062}, "sites": [["Ba", "4c", 0, 0.092, 0.25], ["Ce", "4c", 0, 0.4309, 0.25], ["O", "8e", 0.2721, 0, 0], ["I", "4c", 0, 0.7513, 0.25]], "relaxed_in": "r²SCAN+U (U = 1 eV on Ce)", "starting_structure": "a calculated one from the Alexandria database"}, "ground_state": {"method": "r²SCAN+U", "program": "dft", "energy_above_hull_meV_per_atom": 33, "magnetic_order": "antiferromagnetic", "kind_of_order_is_decided_in_this_method": false}, "notes_on_the_results": {"notes": ["Every transition is moved up by 1.21 eV, which makes the least direct gap 2.57 eV, as in HSE06. That is also its band gap, to within 0.02 eV.", "The transition across r²SCAN+U's least direct gap, at Γ, is forbidden or nearly so: its Kane energy 2|p|²/m is under 0.01 eV. The first transition at that point whose mean Kane energy is 1 eV or more lies 2.85 eV higher.", "Direct absorption that is under 1 per μm, but can still matter in a thick piece, begins at the least direct gap of 2.57 eV.", "Some polarisation reaches 1 per μm at 2.96 eV, and each has done so by 3.26 eV. But they don't all reach it at once until 3.67 eV. By axis, it is first reached at 3.00 eV along a, 2.96 eV along b and 3.25 eV along c.", "Up to 10 eV, the mean ε₂, smoothed by 0.1 eV, has peaks of 0.26 at 3.8 eV and 6.6 at 7.3 eV.", "The mean index rises by 0.0426 from 656 to 486 nm, for an Abbe number of 23.3, which doesn't count, since the crystal absorbs at or near those wavelengths.", "Sunlight (AM1.5G) offers 5.4 mA/cm² above the band gap of 2.56 eV, of which a film 500 nm thick on a mirror, with no reflection at its front, absorbs 2.3. With only the radiative loss of a perfect absorber with that gap, a film's efficiency would be 4.7%.", "The remaining notes are on the crystal's structure and ground state.", "The magnetic order is undecided, since the lowest states are too close to rank with confidence.", "The gap depends on the order: in r²SCAN+U and on the same k-points, another state, with a net moment of 1.0 μB per formula unit, has a gap that is 0.07 eV narrower."]}, "run_times": {"this_property": ["HSE06 single point with band energies (10 atoms, 36 k-points, bands at 3 k-points, spin-polarised): 4.9 min on 16 vCPUs (Intel Xeon).", "r²SCAN+U single point with independent-particle optics, 2 runs (10 atoms, 144 k-points, spin-polarised): 6.9 min (1 k-point for the optics, 50 empty bands) and 57 min (82 empty bands, k·p interpolation between the k-points) on 4 vCPUs (Intel Xeon).", "Together these used 5.6 vCPU-hours."]}}